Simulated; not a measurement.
{"formula": "C10H13AgO2S2", "space_group": "P-1", "property": "relaxed structure and formation energy", "method": {"name": "r²SCAN+rVV10", "program": "dft", "known_error": "On molecular and organic crystals with hydrogen in our tests, none with a Hubbard U, it put 14 formation energies 0.1 eV per atom below their measured enthalpies, and made volumes 5% too small, on average. Its competing phases and elements may have used one too. Put on one zero, their energies agreed within 0.13 meV per atom in nine of ten, but about one magnetic run in fifty ended in another state."}, "notes": ["The hull is built from a list of measured and predicted phases of these elements, in the same method. Most of those were relaxed by a learned potential and then loosely by DFT, which in a few left the potential's cell as it was.", "In our tests the cohesive energies of 22 transition metals missed by 0.4 eV per atom on average, and a compound carries its elements' errors in proportion.", "The formation energy leaves out zero-point energy, which matters with so much hydrogen.", "An organic compound can lie far above the hull and still keep, since its bonds change only over high barriers.", "The groups are judged by their atoms' distances, and leave out bonds to metals.", "A label such as H1 counts that element's sites, in the structure's order.", "The formation energy is relative to fcc Ag, H₂ molecules, graphite, O₂ molecules and orthorhombic S₈.", "Our list of phases has no other structure of this formula, so none was compared.", "r²SCAN+rVV10 puts Cu's and Ag's filled d levels too high, so such a compound's gap is typically 0.6 to 1.1 eV too narrow, and can close."], "values": {"formation_energy_eV_per_atom": -0.188, "energy_above_hull_meV_per_atom": 154, "cohesive_energy_eV_per_atom": 4.56, "band_gap_eV": 2.78, "gap_is_direct": true, "least_direct_gap_eV": 2.78, "density_g_per_cm3": 1.91, "volume_Å3_per_atom": 10.46, "magnetic_order": "none", "covalent_groups_of_non_metals_per_formula_unit": {"C7H5O2": 1, "C3H8S2": 1}, "dimensions_of_bonding": 1, "is_polar": false, "nearest_neighbours_Å": {"H–C": 1.08, "C–O": 1.26, "C–C": 1.39, "C–S": 1.8, "Ag–O": 2.27}, "neighbours": {"Ag": "2 O at 2.27 and 2.44 Å, 2 S at 2.53 and 2.61 Å and 1 Ag at 2.80 Å [AgO₂S₂, with angles of 89 to 130°]", "H1, H2, H3, H4, H5, H6, H7, H8, H9, H10, H11, H12 and H13": "1 C at 1.08 to 1.09 Å", "C1, C2, C5, C8 and C9": "1 H at 1.08 to 1.09 Å and 2 C at 1.39 to 1.40 Å (C–C–C 120°)", "C3": "2 O at 1.26 and 1.27 Å (125° apart) and 1 C at 1.50 Å", "C4": "3 C (2 at 1.40 and 1 at 1.50 Å)", "C6 and C7": "3 H at 1.09 Å and 1 S at 1.80 Å", "C10": "2 H at 1.09 Å (110° apart) and 2 S at 1.81 Å (S–C–S 114°)", "O1 and O2": "1 C at 1.26 to 1.27 Å and 1 Ag at 2.27 to 2.44 Å (C–O–Ag 108 to 115°)", "S1 and S2": "2 C at 1.80 to 1.81 Å (99 to 100° apart) and 1 Ag at 2.53 to 2.61 Å"}, "lowest_mixture_of_other_formulas": [{"formula": "CH4", "space_group": "I-43m", "share_of_atoms": 0.402, "formation_energy_eV_per_atom": -0.258, "structure_is_from": "the Materials Project"}, {"formula": "C", "share_of_atoms": 0.277}, {"formula": "H2O", "space_group": "R-3", "share_of_atoms": 0.214, "formation_energy_eV_per_atom": -1.067, "structure_is_from": "the Materials Project"}, {"formula": "AgS2", "space_group": "Pa-3", "share_of_atoms": 0.107, "formation_energy_eV_per_atom": -0.093, "structure_is_by_analogy": true}], "energy_above_that_mixture_meV_per_atom": 154}, "structure": {"cell": {"a": 6.802, "b": 7.504, "c": 12.241, "alpha": 77.03, "beta": 86.63, "gamma": 74.23}, "sites": [["Ag", "2i", 0.085, 0.1521, 0.4577], ["H", "2i", 0.0948, 0.2737, 1.0113], ["H", "2i", 0.1577, 0.2046, 0.8211], ["H", "2i", 0.1513, 0.3852, 0.1768], ["H", "2i", 0.1909, 0.3939, 0.6376], ["H", "2i", 0.2418, 0.7169, 0.8988], ["H", "2i", 0.3031, 0.5149, 0.5191], ["H", "2i", 0.338, 0.1622, 0.2133], ["H", "2i", 0.4091, 0.9262, 0.6281], ["H", "2i", 0.4135, 0.3788, 0.1584], ["H", "2i", 0.451, 0.8454, 0.1894], ["H", "2i", 0.4333, 0.8075, 0.5146], ["H", "2i", 0.4559, 0.3821, 0.6401], ["H", "2i", 0.5162, 0.7781, -0.0009], ["C", "2i", 0.0257, 0.751, 0.0327], ["C", "2i", 0.0102, 0.2104, 0.861], ["C", "2i", 0.1055, 0.8639, 0.3113], ["C", "2i", 0.1431, 0.8235, 0.196], ["C", "2i", 0.2151, 0.746, 0.9821], ["C", "2i", 0.3056, 0.4718, 0.6104], ["C", "2i", 0.3046, 0.3139, 0.2099], ["C", "2i", 0.3326, 0.8191, 0.1446], ["C", "2i", 0.3686, 0.7804, 0.0383], ["C", "2i", 0.4401, 0.7884, 0.6056], ["O", "2i", 0.0665, 0.1432, 0.6448], ["O", "2i", 0.2448, 0.9038, 0.3567], ["S", "2i", 0.2391, 0.6816, 0.6678], ["S", "2i", 0.3062, 0.3529, 0.3496]], "relaxed_in": "r²SCAN+rVV10", "before_relaxation": {"source": "a measured one from the Crystallography Open Database", "space_group": "P-1", "cell": {"a": 6.865, "b": 7.682, "c": 12.359, "alpha": 78.93, "beta": 87.44, "gamma": 74.33}, "sites": [["Ag", "2i", 0.0861, 0.1518, 0.4541], ["H", "2i", 0.1045, 0.2694, 0.9977], ["H", "2i", 0.1568, 0.2049, 0.8208], ["H", "2i", 0.179, 0.3694, 0.1753], ["H", "2i", 0.2077, 0.4079, 0.6363], ["H", "2i", 0.2094, 0.709, 0.9186], ["H", "2i", 0.3001, 0.5122, 0.5301], ["H", "2i", 0.3311, 0.1699, 0.2129], ["H", "2i", 0.4139, 0.9136, 0.6254], ["H", "2i", 0.4181, 0.3437, 0.1682], ["H", "2i", 0.4224, 0.8249, 0.189], ["H", "2i", 0.4285, 0.8063, 0.5253], ["H", "2i", 0.4413, 0.4067, 0.635], ["H", "2i", 0.4712, 0.7595, 0.012], ["C", "2i", 0.0031, 0.749, 0.0405], ["C", "2i", 0.0283, 0.2125, 0.8544], ["C", "2i", 0.0961, 0.8569, 0.3172], ["C", "2i", 0.1282, 0.8154, 0.2026], ["C", "2i", 0.1883, 0.737, 0.9905], ["C", "2i", 0.3047, 0.4798, 0.6108], ["C", "2i", 0.3097, 0.302, 0.2105], ["C", "2i", 0.3147, 0.8051, 0.1515], ["C", "2i", 0.3434, 0.7662, 0.0464], ["C", "2i", 0.4375, 0.7901, 0.6065], ["O", "2i", 0.0715, 0.1509, 0.6378], ["O", "2i", 0.2349, 0.8994, 0.3605], ["S", "2i", 0.2402, 0.6874, 0.668], ["S", "2i", 0.311, 0.3443, 0.3491]]}}, "measured": ["Measured at 150 K: a = 6.865 Å, b = 7.682 Å, c = 12.359 Å, α = 78.93°, β = 87.44° and γ = 74.33° (Awaleh et al., Crystal Growth & Design, 2006; COD 4508747). The relaxed volume is 4.9% smaller. In the measured cell, the relaxed fractional coordinates put every atom but H within 0.24 Å of its measured place, and every H within 0.39 Å. A measured place of H is often rough, above all where it was found with X-rays, which hardly see H and put it too near the atom that it is bonded to."], "notes_on_the_results": {"notes": ["DFT reaches this structure both by itself and after a learned potential has taken the relaxation's first steps. No distortion of lower symmetry was looked for, except any that an order of spins or orbitals brings, so the crystal may be unstable against one.", "The strongest bonds, judged by their lengths, form chains, and the shortest contact between those is H–O at 2.25 Å. Between atoms other than H it is C–O at 3.25 Å.", "No moments survive from a start with parallel spins.", "The band gap is direct, at the zone-boundary point k = (0, 0, 0.5). The conduction bands are as low at a point near k = (0.05, 0.16, 0.44), to within 0.01 eV. Here k is in the reciprocal axes of the conventional cell."]}, "run_times": {"relaxation_and_ground_state": ["The learned potential PET-MAD, first guess at the structure, which DFT may not use (56 atoms): 40 s on 4 vCPUs (AMD EPYC).", "r²SCAN+rVV10 single point, 2 runs (56 atoms, 18 k-points, spin-polarised): 14 to 15 s each on 16 vCPUs (AMD EPYC).", "r²SCAN+rVV10 relaxation, 4 runs (56 atoms): from 20 s (12 k-points, 9 steps) to 44 s (18 k-points, 14 steps) on 16 vCPUs (AMD EPYC), summing to 2.1 min.", "r²SCAN+rVV10 single point with band energies, 3 runs (56 atoms, 18 k-points): from 20 s (bands at 39 k-points) to 26 s (bands at 90 k-points) on 16 vCPUs (AMD EPYC), summing to 69 s.", "Together these used 62 vCPU-minutes."]}}